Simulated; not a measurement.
{"formula": "La4Mg7Ge6", "space_group": "C2/m", "property": "surface energy and work function", "of": {"face": "(0 0 1)", "termination": "half a plane of Mg, with LaMg at 1.16 Å beneath it as cut"}, "method": {"name": "r²SCAN on a slab", "program": "dft", "known_error": "In our r²SCAN tests on four faces of Fe and Ni, work functions were 0.25 to 1.0 eV too low, and Fe's mean surface energy matched measurement; other magnets' are untested."}, "notes": ["The slab was started in the crystal's magnetic order, and no other was tried at the face.", "The surface stress is rough: in our test on one face of a metal, it went from 0.8 to 1.9 N/m with the mesh and the thickness.", "The cut leaves half of one plane on each side, and a face that ends in a whole plane can have very different values.", "The cut breaks 15.9 La–Mg (3.41 to 3.66 Å), 10.6 Mg–Ge (2.83 to 2.93 Å), 5.3 La–Ge (3.25 Å), 5.3 La–La (3.84 Å) and 5.3 Mg–Mg (3.04 Å) bonds per nm², for the two new faces together.", "The slab is bare and stoichiometric. A learned potential (PET-OMat) chose its cut and starting positions, from which r²SCAN relaxed it. A reconstruction may have been missed, and no other thickness was tried."], "caution": "The crystal's structure or ground state is in some doubt; see the notes after the results.", "values": {"surface_energy_J_per_m2": 0.92, "work_function_eV": 2.87, "tensile_surface_stress_averaged_over_directions_N_per_m": 1.1, "outer_atoms_move_out_from_slab_middle_A": {"Mg": -0.39}}, "structure": {"cell": {"a": 16.903, "b": 4.467, "c": 12.682, "beta": 122.14}, "sites": [["La", "4i", 0.1304, 0, 0.3408], ["La", "4i", 0.2334, 0, 0.1101], ["Mg", "2a", 0, 0, 0], ["Mg", "4i", 0.1877, 0, 0.6559], ["Mg", "4i", 0.4412, 0, 0.1063], ["Mg", "4i", 0.4615, 0, 0.3627], ["Ge", "4i", 0.1043, 0, 0.8074], ["Ge", "4i", 0.352, 0, 0.4713], ["Ge", "4i", 0.3798, 0, 0.8504]], "relaxed_in": "r²SCAN", "starting_structure": "a measured one from the Crystallography Open Database", "slab": {"atoms": 34, "thickness_A": 10.7, "surface_cell": {"a": 8.74, "b": 8.93, "gamma": 75.2}}}, "ground_state": {"method": "r²SCAN", "program": "dft", "energy_above_hull_meV_per_atom": 0, "magnetic_order": "ferromagnetic", "kind_of_order_is_decided_in_this_method": false}, "notes_on_the_results": {"notes": ["Another cut of this face gives 0.93 J/m², as the mean of its two sides.", "The remaining notes are on the crystal's structure and ground state.", "The magnetic order is undecided, since a rougher run with opposed spins, which are slight within the atomic spheres, ended near or below parallel spins and wasn't followed up. DFT often gives a metal weak moments that the real one lacks, so this one's may not be real."]}, "run_times": {"this_property": ["The learned potential PET-OMat, first guess at the structure, which DFT may not use (17 atoms): 7 s on 4 vCPUs (Intel Xeon).", "The learned potential PET-OMat, screening and relaxations of candidate slabs, 3 runs (at most 96 atoms): from 41 s (1 face) to 3.4 min (15 faces) on 16 vCPUs, summing to 4.7 min.", "r²SCAN relaxation in a fixed cell, 2 runs (34 atoms, spin-polarised, cell with vacuum, 5 steps): 8 s (27 k-points) and 10 s (25 k-points) on one H100 GPU.", "r²SCAN relaxation in a fixed cell, 5 runs (spin-polarised, cell with vacuum): from 2.6 min (34 atoms, 25 k-points, 5 steps) to 9.9 min (68 atoms, 15 k-points, 5 steps) on 16 vCPUs, summing to 27 min.", "r²SCAN single point (34 atoms, 65 k-points, spin-polarised, cell with vacuum): 8 s on one H100 GPU.", "r²SCAN single point, 9 runs (spin-polarised): from 2.5 min (17 atoms, 91 k-points, cell with vacuum) to 15 min (85 atoms, 20 k-points, cell with vacuum) on 16 vCPUs, summing to 60 min.", "Together these used 25 vCPU-hours and 26 s of an H100.", "These runs were for 5 cuts of its faces together."]}}